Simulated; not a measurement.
{"formula": "CuBeGaSe3", "space_group": "Cm", "property": "point defect", "of": {"defect": "Cu on Ga's site"}, "method": {"name": "r²SCAN supercell at one k-point, searched from several starting structures in PBEsol, corrected for its size, and set against HSE06's band edges", "program": "VASP 6.6.1, with our DFT code for the band edges and the permittivity, and pydefect 0.10.1 for the correction"}, "notes": ["Charges from 0 to −4 were calculated, in a supercell of 54 atoms whose images lie 11.5 Å apart. There, at one mean-value k-point, away from Γ, VASP relaxed 16 defect structures with PBEsol, and then, with r²SCAN, the best at each charge that the defect held. A relaxation stops, often at its first step in the second functional, once it is predicted to gain under 4 meV more in the first or 8 meV in the second, and that gain is counted. One that runs out of steps may have up to 50 meV left. The size correction (after Kumagai and Oba) uses a static permittivity of 9.7 to 10.3 by axis.", "Where Cu has a partly filled d or f shell, its levels are less sure, since r²SCAN misplaces such a shell.", "The remaining notes are on the crystal's structure and ground state.", "r²SCAN puts Cu's and Ag's filled d levels too high, so such a compound's gap is typically 0.6 to 1.1 eV too narrow, and can close."], "caution": "Some of these results are doubtful; see the notes after them.", "values": {"host_band_gap_eV": 1.79, "stable_charges": [0, -1, -2], "further_charges_may_be_stable": true, "transition_levels": [{"charges": "0/-1", "above_valence_band_eV": null, "below_conduction_band_eV": null}, {"charges": "-1/-2", "above_valence_band_eV": 1.12, "below_conduction_band_eV": 0.68}], "formation_energy_with_fermi_level_at_valence_band_top_eV": {"0": null, "-1": 0.54, "-2": 1.65}, "formation_energy_with_fermi_level_in_mid_gap_eV": -0.36, "growth_for_these_energies": {"favours_the_defect": "most", "chemical_potentials_from_elements_at_0_K_eV": {"Cu": 0.0, "Ga": -1.34}, "in_equilibrium_with": ["the phases into which the crystal would decompose, in its place", "solid CuGaSe₂ from the Materials Project", "solid Cu₂GaSe₃ from OQMD"]}, "opposite_growth": {"chemical_potentials_from_elements_at_0_K_eV": {"Cu": 0.0, "Ga": -0.47}, "in_equilibrium_with": ["the phases into which the crystal would decompose, in its place", "solid CuGaSe₂ from the Materials Project", "solid GaSe from the Materials Project"], "adds_to_formation_energy_eV": 0.87}, "unpaired_electrons": {"-1": 1, "-2": 0}}, "structure": {"cell": {"a": 12.736, "b": 3.841, "c": 5.482, "beta": 115.42}, "sites": [["Cu", "2a", 0, 0, 0], ["Be", "2a", 0.3395, 0, 0.3417], ["Ga", "2a", 0.6694, 0, 0.6829], ["Se", "2a", 0.1771, 0, 0.4139], ["Se", "2a", 0.4933, 0, 0.7338], ["Se", "2a", 0.8373, 0, 0.1153]], "relaxed_in": "r²SCAN", "starting_structure": "a calculated one, made by putting other elements into a structure from the Materials Project or the Crystallography Open Database and relaxing it with the learned potential PET-OMat"}, "ground_state": {"method": "r²SCAN", "program": "our DFT code", "energy_above_hull_meV_per_atom": 27, "magnetic_order": "none"}, "notes_on_the_results": {"notes": ["Aligned by the mean electrostatic potential, HSE06's valence-band top lies 0.58 eV below r²SCAN's, and its conduction-band bottom 0.18 eV above r²SCAN's, whose gap is 1.03 eV with the supercell's settings. Unless it is said below, a deep level stays put while those edges move, so its depth changes by that edge's shift.", "The level (0/−1) isn't given: a further hole may well be held like the one before it, but this method can't show how deeply. It isn't known whether the defect can turn positive.", "At a charge of −2, it has 4 Se at 2.40 Å, where Ga had 4 Se at 2.38 to 2.45 Å. At a charge of −1, with one unpaired electron and 51% of the atoms' spin on three Cu and one Se, it has 4 Se at 2.38 to 2.42 Å, where Ga had 4 Se at 2.38 to 2.45 Å.", "These energies put the crystal 27 meV per atom above its competing phases of other formulas, which is within the functional's error, so it is taken as level with them, which narrows the chemical potentials' range or fixes them.", "The following capture's numbers are only for information, and aren't settled, since its level may in truth be shallow. At a charge of −2 the defect can capture a hole from the valence-band top, which frees 1.12 eV. The atoms then move, by 0.8 amu^½ Å in mass-weighted distance, and give 0.07 eV to phonons, so the emission peaks at 1.04 eV. Of that relaxation, 0.05 eV is the correction for the cell's size, mostly for the ions' polarisation beyond it. The motion and its forces are only those within the cell. They relax too little within the cell for the phonons' energy to be told from noise, but by a classical estimate the band is 0.15 eV wide at half its height at 300 K. As it came, that energy is 42 meV, for a Huang–Rhys factor of 1.8, which is only for information. The two states' parabolas cross 3.7 eV up, which is the classical barrier to capture without light. Any error in HSE06's gap passes into these energies.", "These further numbers aren't settled. By r²SCAN's own states, at 0, −1 and −2, (0/−1) lies 0.58 eV inside the valence band. A carrier in a wide orbital is counted from its band edge there, and moves with it from r²SCAN to HSE06. The energy of so spread a hole depends on the cell. At its one k-point, the perfect crystal's highest filled level lies 0.23 eV below the valence-band top.", "These numbers aren't settled, and are only for information. With the Fermi level at the valence-band top, the formation energy came out at 0.42 eV or less at a charge of 0. A bound isn't a run's energy, but that of the next charge with a weakly bound carrier added.", "With the Fermi level less than 1.26 eV below the conduction-band bottom its energy is below zero, so it would form until it had pushed the Fermi level back.", "The depth of the level (−1/−2) is nearly all the valence-band top's move to HSE06's and the size correction, so it may in truth be shallow. Only the nearest neighbours are listed, so longer bonds may be left out."], "on_the_method": {"known_error": "This sort of defect wasn't checked systematically, but donors' levels deeper than 0.1 eV were 0.4 eV from measured ones on average, and anion vacancies' 0.6 eV; formation energies were 0.5 eV off for Schottky and Frenkel pairs, nearly all in halides, and a like calculation of neutral oxygen vacancies was 0.8 eV off."}}, "run_times": {"this_property": ["Our DFT code, r²SCAN single point (6 atoms, 72 k-points): 5 s on 4 vCPUs (AMD EPYC 9R45).", "Our DFT code, HSE06 single point with band energies (6 atoms, 135 k-points, bands at 4 k-points): 91 s on 16 vCPUs (AMD EPYC).", "Our DFT code, r²SCAN single point with band energies (6 atoms, 144 k-points, bands at 4 k-points): 9 s on 4 vCPUs (AMD EPYC).", "Our DFT code, r²SCAN DFPT Γ-point phonons, permittivity and Born charges with their ground state (6 atoms, 192 k-points, 1,296-point k-mesh for the density and further k-points of its own for the field's response): 2.0 min on 16 vCPUs (AMD EPYC).", "pydefect, finite-size charge corrections, 23 runs: 1 to 3 s each on 4 vCPUs, summing to 48 s.", "Its runs, timed or not, include those on the perfect crystal, and any on an element, but not those behind its hull of competing phases."]}}